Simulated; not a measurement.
{"formula": "La2Mo2O7", "space_group": "Pnnm", "property": "magnetic ground state among collinear orders", "method": {"name": "r²SCAN+U (U = 2.7 eV on Mo)", "program": "dft", "known_error": "On oxides and halides with a U in our tests, it told rightly whether a magnet has a net moment or is an antiferromagnet in 158 of 184, missed measured ordered moments by 0.3 μB on average, and gave an order to 10 of 11 that really have none."}, "notes": ["The moments are spins alone, and a site's is that within a sphere whose radius is about 0.4 of its atom's shortest bond. That holds only a third to three quarters of a 4d or 5d ion's spin.", "A label such as O2 counts that element's sites, in the structure's order.", "A real form can lie above another if it is made at high pressure or temperature. DFT can also misrank two forms, as r²SCAN puts rutile above anatase, and hcp Co above bcc.", "The gap in r²SCAN+U may be too narrow, but a U on Mo or W can also open a gap in a crystal that is really a metal."], "caution": "Some of these results are doubtful; see the notes after them.", "values": {"magnetic_order": "antiferromagnetic", "kind_of_order_is_decided_in_this_method": true, "net_moment_μB_per_formula_unit": 0.0, "site_moments_μB": {"Mo": [0.85, -0.85], "O2": [0.04, -0.04]}, "list_of_orders": [{"order": "the ground state's order (spins opposed in all of the Mo–Mo pairs at 2.53 Å, all at 3.92 Å, all at 4.00 Å and half at 6.11 Å)", "energy_meV_per_magnetic_atom": -120}, {"order": "spins opposed in all of the Mo–Mo pairs at 2.53 Å, all at 3.92 Å, none at 4.00 Å and half at 6.11 Å", "energy_meV_per_magnetic_atom": -115}, {"order": "spins opposed in all of the Mo–Mo pairs at 2.53 Å, none at 3.92 Å, none at 4.00 Å and half at 6.11 Å", "energy_meV_per_magnetic_atom": -88}, {"order": "spins opposed in all of the Mo–Mo pairs at 2.53 Å, none at 3.92 Å, all at 4.00 Å and none at 6.11 Å", "energy_meV_per_magnetic_atom": -75}, {"order": "parallel spins (0.6 μB on Mo)", "energy_meV_per_magnetic_atom": 0}]}, "structure": {"cell": {"a": 6.041, "b": 12.413, "c": 3.929}, "sites": [["La", "4g", 0.3974, 0.3445, 0], ["Mo", "4g", 0.3111, 0.0534, 0], ["O", "2a", 0, 0, 0], ["O", "4g", 0.1461, 0.201, 0], ["O", "4g", 0.2295, 0.5437, 0], ["O", "4g", 0.3882, 0.8839, 0]], "relaxed_in": "r²SCAN+U (U = 2.7 eV on Mo)", "starting_structure": "a measured one from the Crystallography Open Database"}, "ground_state": {"method": "r²SCAN+U", "program": "dft", "energy_above_hull_meV_per_atom": 67}, "notes_on_the_results": {"notes": ["By their coarse meshes of k-points, the list's energies can be several meV off.", "The crystal lies 67 meV per atom above another structure of this formula, one built by analogy with a form of Sm₂Mo₂O₇, in space group I4_1/a.", "Spins are opposed in all of the Mo–Mo pairs at 2.64 Å. The pairs that O bridges at over 140° are Mo–O–Mo at 3.93 Å (164°) and 3.98 Å (180°), all opposed.", "This is the lowest state found from 12 collinear starts. The list's distances and energies, per Mo, are from rougher runs with fewer k-points, on the structure relaxed from parallel spins. With the two compared states relaxed and with the full k-points, this state lies 181 meV per Mo below parallel spins. The list leaves out further states, from −74 up. In the list, the states at −88, −75 and 0 are metals.", "The electrons with a U may settle in several states, and this is the lowest that a search found in this cell.", "A U works against bonds between atoms of Mo or W, and favours moments in their place: in our tests with r²SCAN, it removed the pairs of MoO₂'s measured structure, and took the real La₂Mo₂O₇ from 9 to 67 meV per atom above the hull. This crystal has such bonds, so its energy above the hull is probably too high. Here such atoms have moments and lie near enough to bond, so those moments, the structure and any gap may be false."]}}